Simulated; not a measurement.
{"formula": "Nd2MgPtO6", "space_group": "P2_1/c", "property": "relaxed structure and formation energy", "method": {"name": "r²SCAN", "program": "our DFT code", "known_error": "On compounds of trivalent lanthanides with 4f in the core in our tests, it missed measured volumes by 1.5% and five formation enthalpies by 0.1 eV per atom on average. Its competing phases and elements may have used any of our builds. Put on one zero, their energies agreed within 0.13 meV per atom in nine of ten, but about one magnetic run in fifty ended in another state."}, "notes": ["A learned potential took the relaxation's first steps, and DFT finished it. No distortion of lower symmetry was looked for, except any that an order of spins or orbitals brings, so the crystal may be unstable against one.", "The values with spin–orbit coupling rest on a further run, with no atom moved. All the others leave it out.", "The hull is built from a list of measured and predicted phases of these elements, in the same method. Most of those were relaxed by a learned potential and then loosely by DFT, which in a few left the potential's cell as it was.", "A label such as O1 counts that element's sites, in the structure's order.", "The formation energy is relative to double hcp Nd, hcp Mg, fcc Pt and O₂ molecules.", "Our list of phases has no other structure of this formula, so none was compared.", "The relaxed crystal is itself among the listed phases, one from the Materials Project.", "Nd is calculated as trivalent, with its 4f electrons held in the core, so their moment and levels are left out. Its PAW file is pslibrary's, regenerated with an added f projector that was set by agreement with VASP.", "Holding 4f in the core leaves false steps in formation energy from one lanthanide to the next. In our tests against measurement, and relative to La₂O₃, the sesquioxides in plain r²SCAN are bound too weakly by 0.4 eV for each Pr, 0.25 for Nd and 0.1 for Sm, and too strongly by up to 0.1 for Tb to Er and 0.2 for Tm. Gd's and Lu's, with 4f in the valence, are 0.15 and 0.2 too weak on that scale. The steps are smaller in alloys. The energy above the hull mostly cancels these steps. A frozen 4f shell overstates the lanthanides' contraction. In our r²SCAN tests against measured cells, insulators' volumes were typically 2% too large with Pr or Nd and 1 to 2% too small with Dy to Tm, against 0.5% too large with Y, La or Lu.", "The gap in r²SCAN is usually too narrow, but the 4f levels that are left out, above all Pr's and Tb's, can really lie inside a wide gap, and make the real one narrower still.", "With spin–orbit coupling a gap in r²SCAN is usually too narrow, so it needn't be nearer the real one than the gap without.", "Its values with spin–orbit coupling are our DFT code's without it, plus the changes that VASP finds in r²SCAN, since our DFT code can't add it with our PAW files that hold 4f electrons in the core."], "values": {"formation_energy_eV_per_atom": -2.71, "energy_above_hull_meV_per_atom": 0, "band_gap_eV": 2.6, "gap_is_direct": true, "least_direct_gap_eV": 2.6, "density_g_per_cm3": 8.23, "volume_Å3_per_atom": 12.19, "magnetic_order_without_4f_moments": "none", "formation_energy_with_spin_orbit_eV_per_atom": -2.707, "band_gap_with_spin_orbit_eV": 2.5, "least_direct_gap_with_spin_orbit_eV": 2.5, "dimensions_of_bonding": 3, "is_polar": false, "nearest_neighbours_Å": {"Pt–O": 2.02, "Mg–O": 2.04, "Nd–O": 2.36}, "neighbours": {"Nd": "8 O at 2.36 to 2.75 Å [1 more O at 3.20 Å]", "Mg": "6 O (2 at 2.04 and 4 at 2.07 Å) [MgO₆ octahedron]", "Pt": "6 O (2 at 2.02 and 4 at 2.03 Å) [PtO₆ octahedron]", "O1": "1 Pt at 2.02 Å, 1 Mg at 2.04 Å and 2 Nd at 2.36 and 2.43 Å", "O2": "1 Pt at 2.03 Å, 1 Mg at 2.07 Å and 3 Nd (1 at 2.39, 1 at 2.59 and 1 at 2.75 Å)", "O3": "1 Pt at 2.03 Å, 1 Mg at 2.07 Å and 3 Nd (1 at 2.40, 1 at 2.58 and 1 at 2.75 Å)"}, "shortest_distances_of_other_pairs_Å": {"Nd–Mg": 3.18, "Nd–Pt": 3.18, "Nd–Nd": 3.83, "Mg–Pt": 3.91}, "lowest_mixture_of_other_formulas": [{"formula": "Nd2Pt2O7", "space_group": "Fd-3m", "share_of_atoms": 0.55, "formation_energy_eV_per_atom": -2.12, "structure_is_from": "the Materials Project"}, {"formula": "Nd2O3", "space_group": "Ia-3", "share_of_atoms": 0.25, "formation_energy_eV_per_atom": -3.616, "structure_is_from": "the Materials Project"}, {"formula": "MgO", "space_group": "Fm-3m", "share_of_atoms": 0.2, "formation_energy_eV_per_atom": -2.973, "structure_is_from": "the Materials Project"}], "energy_above_that_mixture_meV_per_atom": -46}, "structure": {"cell": {"a": 5.471, "b": 5.693, "c": 9.537, "beta": 124.86}, "sites": [["Nd", "4e", 0.265, 0.0596, 0.7496], ["Mg", "2a", 0, 0, 0], ["Pt", "2d", 0.5, 0, 0.5], ["O", "4e", 0.1575, 0.0272, 0.2517], ["O", "4e", 0.2522, 0.7019, 0.0491], ["O", "4e", 0.3524, 0.2062, 0.0498]], "relaxed_in": "r²SCAN", "before_relaxation": {"source": "a calculated one from the Materials Project", "space_group": "P2_1/c", "cell": {"a": 5.511, "b": 5.764, "c": 9.607, "beta": 124.74}, "sites": [["Nd", "4e", 0.2663, 0.0623, 0.7495], ["Mg", "2a", 0, 0, 0], ["Pt", "2d", 0.5, 0, 0.5], ["O", "4e", 0.1515, 0.0323, 0.2517], ["O", "4e", 0.2522, 0.7006, 0.0517], ["O", "4e", 0.3579, 0.2045, 0.0534]]}}, "notes_on_the_results": {"notes": ["Through its 8 O, Nd shares faces with 1 Mg and 1 Pt, edges with 4 Nd, 2 Mg and 2 Pt, and corners with 6 Nd, 1 Mg and 1 Pt. Through its 6 O, Mg shares faces with 2 Nd, edges with 4 Nd, and corners with 2 Nd and 6 Pt. Through its 6 O, Pt shares faces with 2 Nd, edges with 4 Nd, and corners with 2 Nd and 6 Mg.", "No moments survive from a start with parallel spins.", "The band gap is direct, at the zone-boundary point k = (0.5, 0.5, −0.5). Here k is in the reciprocal axes of the conventional cell.", "In VASP's r²SCAN, the gap with spin–orbit coupling is 2.48 eV, against 2.58 eV without it. Its band edges weren't searched for again with spin–orbit coupling, so its gap with that may be too wide."]}, "run_times": {"relaxation_and_ground_state": ["The learned potential PET-OMat, first guess at the structure, which DFT may not use (20 atoms): 11 s on 4 vCPUs (AMD EPYC).", "Our DFT code, r²SCAN single point (20 atoms, 36 k-points, spin-polarised): 18 s on 4 vCPUs (Intel Xeon).", "Our DFT code, r²SCAN single point (20 atoms, 150 k-points): 12 s on 16 vCPUs (AMD EPYC).", "Our DFT code, r²SCAN relaxation (20 atoms, 36 k-points, 6 steps): 9 s on 16 vCPUs (Intel Xeon).", "Our DFT code, r²SCAN single point with band energies (20 atoms, 36 k-points, bands at 93 k-points): 12 s on 16 vCPUs (Intel Xeon).", "Our DFT code, r²SCAN single point with band energies (20 atoms, 36 k-points, bands at 5 k-points): 16 s on 4 vCPUs (Intel Xeon)."]}}